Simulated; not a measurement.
{"formula": "Pt4Sn12Bi", "space_group": "Im-3", "property": "plasma frequency and Fermi velocity", "method": {"name": "r²SCAN", "program": "The DFT code and BoltzTraP2 26.3.1", "known_error": "In our tests on 28 metals, its plasma frequencies missed the measured ones by 13% in the median and were mostly too high, most of all in the magnets Fe and FeSn, at 1.7 and 2.6 times the measured."}, "notes": ["BoltzTraP2 interpolated the bands from 518 irreducible k-points. The sums over the Fermi surface are at 300 K, without spin–orbit coupling. The plasma frequency is Drude's, unscreened. All electrons are taken to have one mean free path λ, which isn't calculated. Correlations that make electrons heavier are left out.", "The remaining notes are on the crystal's structure and ground state.", "r²SCAN puts grey tin, the reference for Sn, about 0.1 eV per atom too far below white tin, the metal (against the real difference in Mehl et al., arXiv:2010.07168). So a metal's formation energy can be about 0.1 eV too high for each Sn atom, as our fit to measured intermetallics also finds, with a wide scatter. That changes its energy above the hull only where elemental Sn is a competing phase."], "values": {"plasma_frequency_eV": 4.18, "rms_fermi_velocity_1e5_m_per_s": 5.61, "resistivity_times_mean_free_path_1e-16_ohm_m2": 17.1}, "structure": {"cell": {"a": 9.526}, "sites": [["Pt", "8c", 0.25, 0.25, 0.25], ["Sn", "24g", 0, 0.1547, 0.3345], ["Bi", "2a", 0, 0, 0]], "relaxed_in": "r²SCAN", "starting_structure": "a calculated one from the Alexandria database"}, "ground_state": {"method": "r²SCAN", "program": "dft", "energy_above_hull_meV_per_atom": 89, "magnetic_order": "none"}, "notes_on_the_results": {"notes": ["On their own k-mesh, these sums have 0.54 states per eV and atom at the Fermi level."]}, "run_times": {"this_property": ["r²SCAN single point with band energies, 9 runs (17 atoms, 5×5×5 k-mesh): from 13 s (bands at 35 k-points) to 1.7 min (bands at 518 k-points) on 16 vCPUs (Intel Xeon), summing to 8.1 min.", "BoltzTraP2, band interpolation and Boltzmann transport, 5 runs (17 atoms, 10 bands): from 7 s (18 irreducible k-points) to 11 s (213 irreducible k-points) on 4 vCPUs (AMD EPYC), summing to 41 s.", "Together these used 2.2 vCPU-hours."]}}